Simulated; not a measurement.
{"formula": "Sr2Pd5Ga4", "space_group": "Fmmm", "property": "relaxed structure and formation energy", "method": {"name": "r²SCAN", "program": "dft", "known_error": "On alloys and other crystals with few anions or none in our tests, it missed measured formation enthalpies by 0.05 eV per atom and volumes by 1.5% on average. Its competing phases and elements may have used any of our builds. Put on one zero, their energies agreed within 0.13 meV per atom in nine of ten, but about one magnetic run in fifty ended in another state."}, "notes": ["A learned potential took the relaxation's first steps, and DFT finished it. No distortion of lower symmetry was looked for, except any that an order of spins or orbitals brings, so the crystal may be unstable against one.", "The hull is built from a list of measured and predicted phases of these elements, in the same method. Most of those were relaxed by a learned potential and then loosely by DFT, which in a few left the potential's cell as it was.", "In our tests the cohesive energies of 22 transition metals missed by 0.4 eV per atom on average, and a compound carries its elements' errors in proportion.", "The states at the Fermi level are averaged over about 0.1 eV.", "A label such as Pd1 counts that element's sites, in the structure's order.", "The formation energy is relative to fcc Sr (ferromagnetic in r²SCAN, unlike the real metal; the moments lower that metal by about 8 meV per Sr atom), fcc Pd (ferromagnetic in r²SCAN, unlike the real metal; the moments lower that metal by about 10 meV per Pd atom) and α-Ga.", "Our list of phases has no other structure of this formula, so none was compared."], "values": {"formation_energy_eV_per_atom": -0.763, "energy_above_hull_meV_per_atom": 31, "cohesive_energy_eV_per_atom": 3.99, "band_gap_eV": 0.0, "states_at_fermi_level_per_eV_per_atom": 0.39, "unenhanced_sommerfeld_coefficient_mJ_per_K2_per_mol_of_atoms": 0.93, "density_g_per_cm3": 7.55, "volume_Å3_per_atom": 19.72, "magnetic_order": "none", "dimensions_of_bonding": 3, "is_polar": false, "nearest_neighbours_Å": {"Pd–Ga": 2.5, "Sr–Ga": 3.29}, "neighbours": {"Sr": "8 Ga (4 at 3.29, 2 at 3.36 and 2 at 3.97 Å), 10 Pd (4 at 3.38, 4 at 3.50 and 2 at 3.51 Å) and 1 Sr at 4.03 Å", "Pd1": "4 Ga at 2.52 Å, 4 Pd at 2.87 Å and 4 Sr at 3.51 Å [icosahedron]", "Pd2": "4 Ga at 2.58 Å, 4 Pd (2 at 2.87 and 2 at 2.88 Å) and 4 Sr at 3.50 Å", "Pd3": "4 Ga at 2.50 Å, 2 Pd at 2.88 Å and 4 Sr at 3.38 Å", "Ga": "5 Pd (2 at 2.50, 1 at 2.52 and 2 at 2.58 Å), 3 Ga (1 at 3.20 and 2 at 3.37 Å) and 4 Sr (2 at 3.29, 1 at 3.36 and 1 at 3.97 Å) [1 more Ga at 3.89 Å]"}, "lowest_mixture_of_other_formulas": [{"formula": "SrPd3Ga2", "space_group": "P6/mmm", "share_of_atoms": 0.909, "formation_energy_eV_per_atom": -0.812, "structure_is_from": "OQMD"}, {"formula": "SrGa2", "space_group": "P6/mmm", "share_of_atoms": 0.091, "formation_energy_eV_per_atom": -0.602, "structure_is_from": "the Materials Project"}], "energy_above_that_mixture_meV_per_atom": 31}, "structure": {"cell": {"a": 5.756, "b": 9.923, "c": 15.191}, "sites": [["Sr", "8i", 0, 0, 0.3674], ["Pd", "4a", 0, 0, 0], ["Pd", "8e", 0.25, 0.25, 0], ["Pd", "8f", 0.25, 0.25, 0.25], ["Ga", "16m", 0, 0.1613, 0.1281]], "relaxed_in": "r²SCAN", "before_relaxation": {"source": "a calculated one from the Alexandria database", "space_group": "Fmmm", "cell": {"a": 5.816, "b": 9.99, "c": 15.31}, "sites": [["Sr", "8i", 0, 0, 0.3681], ["Pd", "4a", 0, 0, 0], ["Pd", "8e", 0.25, 0.25, 0], ["Pd", "8f", 0.25, 0.25, 0.25], ["Ga", "16m", 0, 0.1581, 0.1291]]}}, "notes_on_the_results": {"notes": ["The relaxed crystal is itself among the listed phases, one from Alexandria.", "No lower state came from starting with parallel spins."]}, "run_times": {"relaxation_and_ground_state": ["The learned potential PET-MAD, first guess at the structure, which DFT may not use (11 atoms): 11 s on 4 vCPUs (Intel Xeon).", "r²SCAN single point, 5 runs (11 atoms): from 7 s (48 k-points, spin-polarised) to 39 s (448 k-points) on 4 vCPUs, summing to 1.9 min.", "r²SCAN relaxation, 2 runs (11 atoms, 5 steps): 35 s (192 k-points) and 43 s (448 k-points) on 4 vCPUs.", "r²SCAN single point with band energies (11 atoms, 245 k-points, bands at 198 k-points): 37 s on 4 vCPUs (Intel Xeon 6975P-C).", "Together these used 16 vCPU-minutes."]}}